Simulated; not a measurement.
{"formula": "TiTaCo2", "space_group": "P4/mmm", "property": "magnetic moments under pressure", "method": {"name": "r²SCAN, from cells of slightly less and more volume with the shape and atoms relaxed, at 0 K", "program": "dft", "known_error": "In our tests of r²SCAN on three strongly magnetic metals, the net moment's fall with pressure was within 12% of the measured one in two of them, but three times too small in YFe₂, and in 29 crystals whose d ln m/d ln V was 1 or more, another meta-GGA found no magnetic order in half, and typically differed by a factor of two in the rest."}, "notes": ["The values leave out spin–orbit coupling.", "The remaining notes are on the crystal's structure and ground state.", "r²SCAN puts the magnetic metals Cr, Fe and Co too low in energy beside many of their compounds, so one that has been made can seem unstable, most of all where that element is among its competing phases.", "r²SCAN can give a metal moments that are too large, or that the real one lacks, and can choose the wrong order."], "structure": {"cell": {"a": 3.026, "c": 6.075}, "sites": [["Ti", "1a", 0, 0, 0], ["Ta", "1b", 0, 0, 0.5], ["Co", "2h", 0.5, 0.5, 0.2418]], "relaxed_in": "r²SCAN", "starting_structure": "a calculated one from the Alexandria database"}, "values": {"log_moment_slope_with_log_volume": 1.12, "hydrostatic_bulk_modulus_GPa": 188}, "ground_state": {"method": "r²SCAN", "program": "dft", "energy_above_hull_meV_per_atom": 9, "magnetic_order": "ferromagnetic"}, "notes_on_the_results": {"notes": ["With 2% less and more volume (steps of 0.02 in ln V), and the shape and atoms relaxed, in the same magnetic order, the pressure changes by +3.92 and −3.60 GPa, which is a bulk modulus of 188 GPa. Each 1% of volume changes a by 0.34% and c by 0.32%.", "The integral of the spin density's size, which is 0.94 μB per atom, changes by −2.22% when squeezed and by +2.27% when stretched, so d ln m/d ln V is 1.12. The net moment changes by −0.011 and +0.010 μB per formula unit."]}, "run_times": {"this_property": ["r²SCAN relaxation in a fixed cell, 5 runs (4 atoms, 3,872 k-points, spin-polarised): from 10 s (1 step) to 26 s (3 steps) on 16 vCPUs (Intel Xeon), summing to 84 s."]}}